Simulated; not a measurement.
{"formula": "Tl4Y3InS8", "space_group": "R-3m", "property": "relaxed structure and formation energy", "method": {"name": "r²SCAN+rVV10", "program": "our DFT code"}, "notes": ["A learned potential took the relaxation's first steps, and DFT finished it. No distortion of lower symmetry was looked for, except any that an order of spins or orbitals brings, so the crystal may be unstable against one.", "The values with spin–orbit coupling rest on a further run, with no atom moved. All the others leave it out. In our tests on six compounds, our DFT code and VASP differed by 0.01 eV per atom on average in the coupling's effect on the formation energy.", "The hull is built from a list of measured and predicted phases of these elements, in the same method. Most of those were relaxed by a learned potential and then loosely by DFT, which in a few left the potential's cell as it was.", "In our tests the cohesive energies of 22 transition metals missed by 0.4 eV per atom on average, and a compound carries its elements' errors in proportion.", "Without spin–orbit coupling, which lowers free atoms of Tl, Pb, Bi and Po, the cohesive energy is too high.", "A label such as Tl1 counts that element's sites, in the structure's order.", "Our list of phases has no other structure of this formula, so none was compared."], "caution": "Some of these results are doubtful; see the notes after them.", "values": {"formation_energy_eV_per_atom": -1.457, "energy_above_hull_meV_per_atom": 24, "cohesive_energy_eV_per_atom": 4.56, "band_gap_eV": 0.31, "density_g_per_cm3": 5.96, "volume_Å3_per_atom": 25.35, "magnetic_order": "none", "formation_energy_with_spin_orbit_eV_per_atom": -1.418, "band_gap_with_spin_orbit_eV": 0.26, "dimensions_of_bonding": 3, "is_polar": false, "nearest_neighbours_Å": {"In–S": 2.68, "Y–S": 2.73, "Tl–S": 3.19}, "neighbours": {"Tl1": "6 S at 3.24 Å [TlS₆ octahedron, angles 77 to 103°]", "Tl2": "6 S (4 at 3.19 and 2 at 3.20 Å) [TlS₆ octahedron, angles 75 to 105°]", "Y": "6 S (2 at 2.73 and 4 at 2.75 Å) [YS₆ octahedron, angles 85 to 95°]", "In": "6 S at 2.68 Å [InS₆ octahedron]", "S1": "3 Y at 2.73 Å and 3 Tl at 3.20 Å", "S2": "1 In at 2.68 Å, 2 Y at 2.75 Å and 3 Tl (2 at 3.19 and 1 at 3.24 Å)"}, "shortest_distances_of_other_pairs_Å": {"Tl–Tl": 3.96, "Y–Y": 3.96, "Y–In": 3.96}, "lowest_mixture_of_other_formulas": [{"formula": "TlYS2", "space_group": "R-3m", "share_of_atoms": 0.75, "formation_energy_eV_per_atom": -1.736, "structure_is_from": "the Materials Project"}, {"formula": "TlInS2", "space_group": "P6_3/mmc", "share_of_atoms": 0.25, "formation_energy_eV_per_atom": -0.714, "structure_is_from": "the Materials Project"}], "energy_above_that_mixture_meV_per_atom": 24}, "structure": {"cell": {"a": 7.919, "c": 22.406}, "sites": [["Tl", "3a", 0, 0, 0], ["Tl", "9e", 0.5, 0, 0], ["Y", "9d", 0.5, 0, 0.5], ["In", "3b", 0, 0, 0.5], ["S", "6c", 0, 0, 0.2335], ["S", "18h", 0.163, 0.837, 0.5662]], "relaxed_in": "r²SCAN+rVV10", "before_relaxation": {"source": "a calculated one from the Alexandria database", "space_group": "R-3m", "cell": {"a": 8.018, "c": 22.566}, "sites": [["Tl", "3a", 0, 0, 0], ["Tl", "9e", 0.5, 0, 0], ["Y", "9d", 0.5, 0, 0.5], ["In", "3b", 0, 0, 0.5], ["S", "6c", 0, 0, 0.2328], ["S", "18h", 0.1636, 0.8364, 0.5658]]}}, "notes_on_the_results": {"notes": ["Through its 6 S, Tl1 shares edges with 6 Tl and 6 Y, and corners with 6 In. Through its 6 S, Tl2 shares edges with 6 Tl, 4 Y and 2 In, and corners with 6 Y. Through its 6 S, Y shares edges with 6 Tl, 4 Y and 2 In, and corners with 6 Tl. Through its 6 S, In shares edges with 6 Tl and 6 Y, and corners with 6 Tl.", "The formation energy is relative to hcp Tl, hcp Y (ferromagnetic in r²SCAN+rVV10, unlike the real metal; the moments lower that metal by about 40 meV per Y atom), fcc In and orthorhombic S₈.", "No moments survive from a start with parallel spins.", "Whether the band gap is direct is left open, since the calculated cell is nearly 4 copies of a smaller one, whose bands it folds together.", "Spin–orbit coupling changes the gap by at most a third, and on average narrows the direct gaps by under a third of the least one, so the bands are taken not to be inverted by it.", "In r²SCAN+rVV10, a gap as narrow as this crystal's is often half the real one, or less."], "on_the_method": {"known_error": "On compounds with a large volume per atom in our tests, it missed measured formation enthalpies by 0.06 eV per atom and volumes by 1.7% on average. Its competing phases and elements may have used any of our builds. Put on one zero, their energies agreed within 0.13 meV per atom in nine of ten, but about one magnetic run in fifty ended in another state."}}, "run_times": {"relaxation_and_ground_state": ["The learned potential PET-MAD, first guess at the structure, which DFT may not use (16 atoms): 11 s on 4 vCPUs (AMD EPYC).", "Our DFT code, r²SCAN+rVV10 single point, 2 runs (16 atoms): 7 s (50 k-points) and 16 s (25 k-points, spin-polarised) on 4 vCPUs (Intel Xeon).", "Our DFT code, r²SCAN+rVV10 relaxation, 2 runs (16 atoms): 6 s (100 k-points, 2 steps) and 15 s (25 k-points, 5 steps) on 16 vCPUs (Intel Xeon).", "Our DFT code, r²SCAN+rVV10 single point with band energies, 2 runs (16 atoms, 4×4×4 k-mesh): 6 s (bands at 21 k-points) and 19 s (bands at 50 k-points) on 16 vCPUs (Intel Xeon).", "Our DFT code, r²SCAN+rVV10+SOC single point with band energies, 2 runs (16 atoms, 50 k-points): 13 s (bands at 10 k-points) and 24 s (with a search for the band edges over many further k-points) on 16 vCPUs (Intel Xeon).", "Together these used 24 vCPU-minutes."]}}